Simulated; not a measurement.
{"formula": "ThNBr", "space_group": "P4/nmm", "property": "Seebeck coefficient against doping and temperature", "of": {"carriers": "holes"}, "method": {"name": "Boltzmann equation at a constant relaxation time, on HSE06's bands with spin–orbit coupling, as our own script fitted them to its levels and r²SCAN's", "program": "The DFT code and BoltzTraP2 26.3.1", "known_error": "In our only tests with gaps over 1 eV in r²SCAN, on three oxides and TiCoSb, whose gaps reach 2.2 eV, it fell short of all 14 measured coefficients, typically by a third."}, "notes": ["BoltzTraP2 interpolated the bands from 305 k-points that symmetry leaves distinct, and misses further points near the edges by about 1 meV.", "Each mass is that of one parabolic band with as many holes and the same conductivity or Seebeck coefficient.", "While one sign of carrier conducts, the coefficient depends on how the relaxation time changes with energy, and not on its length. The second set of values has scattering in proportion to the density of states, which in doped crystals missed measurements by more, nearly always falling short, and sometimes had the wrong sign.", "Doping only moves the Fermi level in the static crystal's bands, which is crude at 10²¹ per cm³. Phonon drag and polarons are left out, and whether the crystal can be so doped or so heated isn't calculated.", "The remaining notes are on the crystal's structure and ground state.", "The gap in r²SCAN+rVV10 is typically 20 to 30% too narrow, by our tests."], "caution": "Some of these results are doubtful; see the notes after them.", "structure": {"origin_choice": 2, "cell": {"a": 4.093, "c": 7.585}, "sites": [["Th", "2c", 0.25, 0.25, 0.1514], ["N", "2a", 0.75, 0.25, 0], ["Br", "2c", 0.25, 0.25, 0.6334]], "relaxed_in": "r²SCAN+rVV10", "starting_structure": "a calculated one from the Materials Project"}, "values": {"net_doping_per_cm3": [1e+18, 1e+19, 1e+20, 1e+21], "seebeck_coefficient_microvolt_per_K": {"300 K": [696, 497, 300, 117], "600 K": [769, 570, 373, 180], "900 K": [805, 607, 408, 212]}, "seebeck_coefficient_with_scattering_by_density_of_states_microvolt_per_K": {"300 K": [659, 461, 267, 88], "600 K": [735, 536, 339, 148], "900 K": [781, 583, 385, 192]}, "seebeck_coefficient_by_axis_microvolt_per_K": {"a": {"300 K": [695, 497, 300, 116], "600 K": [767, 568, 370, 177], "900 K": [803, 605, 407, 210]}, "c": {"300 K": [753, 556, 366, 217], "600 K": [859, 661, 462, 258], "900 K": [861, 663, 464, 257]}}, "conductivity_over_relaxation_time_1e18_per_ohm_m_s": {"300 K": [0.026, 0.26, 2.6, 24], "600 K": [0.023, 0.23, 2.3, 21], "900 K": [0.02, 0.2, 2.0, 19]}, "conductivity_over_relaxation_time_by_axis_1e18_per_ohm_m_s": {"a": {"300 K": [0.039, 0.39, 3.9, 36], "600 K": [0.033, 0.33, 3.3, 31], "900 K": [0.029, 0.29, 2.9, 27]}, "c": {"300 K": [0.00085, 0.0085, 0.085, 1.1], "600 K": [0.0015, 0.015, 0.15, 1.8], "900 K": [0.0019, 0.019, 0.19, 2.0]}}, "fermi_level_below_the_valence_band_top_eV": {"300 K": [-0.15, -0.09, -0.03, 0.06], "600 K": [-0.35, -0.23, -0.11, 0.03], "900 K": [-0.57, -0.39, -0.21, -0.01]}, "conductivity_mass_in_electron_masses": {"300 K": [1.1, 1.1, 1.1, 1.2], "600 K": [1.2, 1.2, 1.2, 1.3], "900 K": [1.4, 1.4, 1.4, 1.5]}, "seebeck_mass_in_electron_masses": {"300 K": [4.8, 4.8, 4.7, 4.4], "600 K": [4.2, 4.2, 4.2, 4.0], "900 K": [3.7, 3.7, 3.7, 3.5]}, "highest_power_factor_over_relaxation_time_1e10_W_per_m_K2_s": {"300 K": 36, "600 K": 69, "900 K": 84}, "doping_at_that_power_factor_per_cm3": {"300 K": 6e+20, "600 K": 1e+21, "900 K": 1e+21}, "seebeck_coefficient_at_that_power_factor_microvolt_per_K": {"300 K": 159, "600 K": 180, "900 K": 212}, "gap_of_these_bands_eV": 3.62}, "ground_state": {"method": "r²SCAN+rVV10", "program": "dft", "energy_above_hull_meV_per_atom": 0, "magnetic_order": "none"}, "notes_on_the_results": {"notes": ["The bands are r²SCAN's, corrected by a fit to HSE06's own levels at 53 k-points. Near the edges the fit misses a point that is left out of it by about 3 meV, on average.", "The bands have a gap of 3.62 eV, against a gap of 2.88 eV in r²SCAN with spin–orbit coupling. HSE06 places f bands only roughly, so these results would be unreliable if the narrow f bands of Th lay near a band edge, which this calculation doesn't tell.", "Within 0.3 eV of their top, the valence bands have maxima at a point near k = (0.29, 0.29, 0.02) (4 valleys), at Γ (one valley, 0.03 eV lower) and at a point near k = (0.23, 0, 0.5) (4 valleys, 0.13 eV lower). Here k is in the reciprocal axes of the conventional cell. Valleys with a barrier of under 15 meV between them count as one.", "The values without an axis are for grains of all orientations side by side. It can conduct under 5% as well along c as it does at best, so the coefficient there is of little use.", "The highest power factor is sought among the dopings of 10¹⁷ to 10²¹ per cm³ that give the coefficient the carriers' own sign, and leave the Fermi level within 0.5 eV of the gap. At 600 and 900 K it is still rising at one of those limits.", "The remaining notes are on the crystal's structure and ground state.", "The crystal's strongest bonds, judged by their lengths, formed layers before its relaxation, and now form a three-dimensional network."]}, "run_times": {"this_property": ["r²SCAN single point, 2 runs (6 atoms): 5 s (64 k-points) and 7 s (294 k-points) on 4 vCPUs (AMD EPYC).", "r²SCAN single point with band energies, 2 runs (6 atoms, 64 k-points): 6 s (bands at 10 k-points) and 8 s (bands at 67 k-points) on 4 vCPUs (AMD EPYC).", "r²SCAN+SOC single point with band energies, 2 runs (6 atoms, 64 k-points): 13 s (bands at 12 k-points) and 19 s (bands at 40 k-points) on 4 vCPUs (AMD EPYC).", "r²SCAN+SOC single point with band energies, 3 runs (6 atoms, 64 k-points): from 8 s (bands at 84 k-points) to 13 s (bands at 163 k-points) on 16 vCPUs (AMD EPYC), summing to 30 s.", "Gaussian-process model of a hybrid's correction to the bands, 3 runs: 1 to 2 s each on 4 vCPUs (Intel Xeon), summing to 4 s.", "HSE06+SOC single point with band energies, 2 runs (6 atoms, 75 k-points, light settings): 43 s (bands at 23 k-points) and 51 s (bands at 18 k-points) on 16 vCPUs (AMD EPYC).", "BoltzTraP2, band interpolation and Boltzmann transport (6 atoms, 8 bands, 305 irreducible k-points): 6 s on 4 vCPUs (Intel Xeon).", "BoltzTraP2, band interpolation and search for valleys (6 atoms, 8 bands, 305 irreducible k-points): 3 s on 4 vCPUs (Intel Xeon).", "Together these used 38 vCPU-minutes."]}}